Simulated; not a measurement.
{"material": "amorphous C₄₃Si₃₆H₂₁ at 2.476 g/cm³", "nominal_atomic_percent": {"C": 43.0, "H": 21.0, "Si": 36.0}, "how_its_cells_were_made": "Learned potentials (NEPs) cooled 6 melts of about 114 atoms (starting temperature 3400 to 4000 K) at 8.5 to 120 K/ps, at the stated density. Of several coolings of each, the amorphous one of lowest energy was annealed by the learned potential PET-MAD. The amorphous ones were 6 from the NEP fitted to PBEsol. VASP, in r²SCAN+rVV10 without spin, then relaxed each glass's atoms at 0 K. Springs hindered gas molecules from forming while it was hot. The density is an input. So fast a quench leaves far more dangling bonds than a real film has, and the composition may really crystallise or unmix.", "cell": "Number 4 of 6. One cell's values scatter about the glass's.", "atoms_in_the_cell": {"C": 49, "H": 24, "Si": 41}, "structure": {"method": "A learned potential's quench, last relaxed in r²SCAN+rVV10 by our DFT code.", "cubic_cell_side_angstrom": 10.577, "positions_angstrom": {"C": [[1.9, 1.79, 3.74], [6.8, 6.81, 0.07], [7.41, 1.28, 7.52], [6.36, 10.22, 10.08], [8.25, 10.08, 1.98], [4.67, 1.79, 8.9], [9.89, 7.55, 0.73], [9.94, 3.06, 7.8], [3.32, 0.45, 0.92], [4.39, 2.81, 2.98], [7.27, 6.92, 1.65], [1.37, 4.68, 9.48], [0.12, 5.89, 6.03], [2.24, 3.18, 7.02], [6.75, 8.83, 4.14], [9.21, 2.36, 2.88], [9.04, 10.35, 5.4], [1.13, 6.35, 6.98], [4.04, 10.29, 3.84], [6.42, 6.13, 7.13], [6.92, 3.86, 9.04], [1.87, 4.55, 2.1], [5.29, 3.17, 6.24], [4.04, 7.88, 6.01], [3.91, 3.62, 10.53], [9.62, 5.43, 3.27], [2.95, 4.87, 4.66], [1.53, 1.58, 9.36], [9.14, 5.9, 8.38], [4.51, 5.67, 1.98], [9.91, 8.32, 3.58], [8.54, 6.99, 5.58], [6.73, 2.22, 1.02], [6.94, 4.15, 3.19], [6.08, 5.06, 4.24], [10.11, 10.14, 8.4], [5.14, 8.64, 1.62], [8.2, 3.97, 5.69], [2.44, 7.68, 2.56], [9.17, 4.66, 0.59], [0.61, 6.96, 0.12], [7.49, 8.74, 7.84], [3.64, 7.03, 10.07], [4.53, 7.9, 9.03], [6.78, 1.38, 4.2], [2.13, 9.85, 0.49], [8.99, 1.61, 10.28], [3.95, 5.26, 7.8], [0.66, 10.27, 0.94]], "H": [[10.02, 9.1, 8.73], [3.6, 0.95, 6.6], [1.81, 0.95, 8.5], [5.24, 10.06, 7.68], [3.29, 7.34, 5.43], [2.17, 9.93, 9.97], [10.13, 10.24, 5.38], [9.19, 7.8, 10.5], [2.23, 1.52, 4.76], [3.39, 10.29, 4.72], [6.68, 8.76, 7.08], [3.59, 8.82, 6.35], [0.77, 0.55, 1.63], [5.55, 10.39, 5.99], [0.01, 5.05, 2.93], [0.4, 10.15, 7.73], [4.88, 8.11, 5.35], [10.29, 2.31, 2.77], [4.0, 8.81, 8.72], [0.95, 1.27, 3.64], [1.7, 2.59, 6.28], [0.45, 3.81, 4.56], [1.61, 7.29, 6.71], [10.02, 2.3, 7.0]], "Si": [[8.61, 2.89, 1.08], [3.22, 1.84, 10.12], [3.22, 5.16, 9.51], [1.7, 3.68, 3.77], [4.91, 10.08, 0.61], [6.19, 2.53, 2.79], [8.98, 6.2, 1.71], [6.96, 8.66, 2.37], [4.74, 6.9, 7.43], [8.67, 3.93, 3.82], [7.64, 0.58, 0.55], [8.32, 2.47, 8.68], [3.81, 8.76, 2.87], [8.5, 8.69, 4.67], [6.97, 2.36, 5.9], [5.92, 0.53, 8.46], [5.67, 2.96, 10.12], [10.56, 0.63, 9.96], [3.72, 4.04, 1.68], [4.62, 3.97, 4.61], [0.67, 5.01, 0.59], [9.96, 9.05, 1.9], [6.46, 8.41, 9.47], [2.24, 7.85, 0.67], [2.58, 4.94, 6.53], [5.83, 10.34, 4.54], [9.48, 4.61, 6.89], [8.53, 10.35, 7.27], [4.97, 6.91, 0.71], [7.98, 5.31, 9.78], [10.03, 6.74, 4.45], [2.88, 5.98, 2.98], [0.42, 6.18, 8.85], [3.41, 1.19, 2.82], [3.94, 2.28, 7.2], [1.08, 3.14, 8.5], [7.2, 5.62, 5.53], [8.07, 7.05, 7.38], [8.43, 0.72, 3.63], [5.72, 4.49, 7.6], [6.2, 5.68, 2.59]]}}, "density": {"method": "It's an input.", "g_per_cm3": 2.48}, "pressure": {"method": "The static pressure at that density, in r²SCAN+rVV10 by our DFT code.", "known_error": "It was within 1.5 GPa of VASP's in 19 films. It depends on the quench, and isn't a prediction of a deposited film's stress.", "gpa": -3.9}, "thermal_conductivity": {"method": "Calculated by the harmonic theory of Allen and Feldman, in r²SCAN+rVV10 without spin, by our plane-wave PAW DFT code. That relaxed the cell's atoms again at its volume, to 0.003 eV/Å, and found its force constants by perturbation theory, at 500 eV and the k-point (¼, ¼, ¼). They were interpolated to 4×4×4 wavevectors, with the long-ranged forces of the Born charges. A mode's diffusivity sums its couplings to the others by the heat flux, and we gave that sum's delta function a Gaussian's standard deviation of 1.8 meV, which is four spacings of the lower half of the modes. The modes have Bose–Einstein statistics, and the structure is frozen at every temperature. Anharmonicity, the long free paths of sound waves, any electrons' heat and a film's interfaces are left out.", "known_error": "It failed its check, and can read far too low. For 17 films of silicon nitride, silicon and carbon at room temperature, it gave a median 0.7 of the measured value, and 0.4 to 1.0 for eight in ten. It told them apart no better than one constant does. Hydrogenated silicon came out at a third of the measured value, and a bulk diamond-like carbon at under a tenth. Three carbon films read 0.8 to 1.5 at room temperature, and 0.4 to 0.9 at 100 K.", "cautions": ["Some of these results are doubtful; see the notes after them."], "at_300_k_w_per_m_k": 1.11, "along_x_y_and_z_at_300_k_w_per_m_k": [1.01, 1.13, 1.18], "by_temperature_w_per_m_k": {"100 K": 0.43, "150 K": 0.686, "200 K": 0.874, "250 K": 1.01, "300 K": 1.11, "400 K": 1.23, "500 K": 1.3, "600 K": 1.35}, "notes_on_the_results": {"cautions": ["In this cell, halving or doubling the Gaussian changes the value at 100 K by 21%."]}}, "dielectric_response": {"method": "Perturbation theory in r²SCAN+rVV10 by our DFT code, on a shifted 2×2×2 mesh, with the ions' part from the harmonic modes at Γ. One soft mode can dominate that part in a cell.", "known_error": "These weren't checked against measurements, and defect levels in a quenched cell's gap can inflate them. In 16 cells the electronic constant was a median 7% above that of a method in VASP, and the static one 11%.", "electronic_dielectric_constant": 6.63, "static_dielectric_constant": 9.91, "mean_born_charges_e": {"C": -2.14, "H": -0.09, "Si": 2.61}}, "run_times": ["r²SCAN+rVV10 relaxation, perturbation theory with a field and Allen–Feldman sums in our DFT code (114 atoms): 637 s on 16 vCPUs (AMD EPYC)."]}